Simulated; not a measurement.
{"formula": "NiZrF6", "space_group": "R-3", "property": "lattice thermal conductivity", "of": {"temperature_K": 600}, "method": {"name": "the phonons' Boltzmann equation with three-phonon, four-phonon and isotope scattering but none by spins, and wave-like tunnelling between branches, on forces from r²SCAN+U", "program": "The DFT code, phono3py 4.13 and FourPhonon 1.3, with our own scripts for the force constants", "known_error": "In our tests near 300 K, some in PBEsol, crystals that were too anharmonic for this method or had imaginary modes came out at 0.3 to 4 times the measured value."}, "notes": ["The crystal is taken as perfectly ordered, and any mixing of its elements on one kind of site, as in a solid solution, would usually lower the conductivity, and greatly if their masses differ widely.", "Wavevectors q are in the reciprocal axes of the conventional cell.", "The remaining notes are on the crystal's structure and ground state.", "In our tests on five chlorides and bromides, the gap in r²SCAN with a U was up to 1.5 eV too narrow. We have tested no fluoride, whose gap may be several eV too narrow.", "r²SCAN+U can choose the wrong magnetic order, or give one to a crystal that really has none."], "caution": "Some of these results are doubtful; see the notes after them.", "structure": {"cell": {"a": 5.345, "c": 13.961}, "sites": [["Ni", "3a", 0, 0, 0], ["Zr", "3b", 0, 0, 0.5], ["F", "18f", 0.0022, 0.4003, 0.7499]], "relaxed_in": "r²SCAN+U (U = 2.4 eV on Ni)", "starting_structure": "a guess, made by putting other elements into another crystal's structure, and relaxing or resizing it with learned potentials"}, "values": {"conductivity_W_per_m_K": null}, "ground_state": {"method": "r²SCAN+U", "program": "dft", "energy_above_hull_meV_per_atom": 19, "magnetic_order": "antiferromagnetic"}, "notes_on_the_results": {"notes": ["The conductivity isn't settled, since at 600 K the calculated widths of its phonons are on average 8.2% of their frequencies, and we trust this perturbation theory only up to 8%. The fitted force constants give no imaginary phonon.", "The solution itself came to 2.00 W/(m K), as a mean over directions. That and the figures below may be far off, and count as no values. In our tests, crystals that were too anharmonic mostly came out at 0.4 to 0.9 times their measured conductivities, but CuI at 4 times. The force constants were fitted to the forces in 84 randomly displaced supercells, with Born charges found by perturbation theory with PBEsol+U, on the crystal as relaxed in that, with a U of 6.2 eV on Ni.", "By direction, the solution came to 1.79 W/(m K) in the plane of a and b, and 2.42 along c.", "The forces are those of the antiferromagnetic state that was calculated, at 0 K. Its spins then have less symmetry than the crystal, so the fit averages the force constants over their domains, and misses the harmonic forces by 0.2%. Heat that the spins carry is left out, and so is their scattering of phonons. That scattering would lower the lattice's part, above all where the spins are disordered. In our test at 300 K, MnF₂, MnO and MnTe, and NiO and Fe₂O₃ with a U, came out at 0.7 to 1.4 times their measured conductivities, but Cr₂O₃ at 3.4 times.", "The heat capacity is 2.74 MJ/(m³ K). In displacements as large as classical thermal motion's, the cubic forces are 29% of the harmonic ones. The strongest bonds set that figure, which says little of a loosely held atom. Over all the modes, most of which carry little heat, the phonons' widths are on average 8.2% of their frequencies. Four-phonon collisions make 29% of the scattering of those that carry the heat.", "Half of the heat is carried by phonons below 68 cm⁻¹, and nine tenths below 218, in a spectrum that reaches 655 and whose widest gap runs from 357 to 483. Half is carried by free paths of over 3.8 nm, in modes that hold 3.1% of the heat capacity. Half is carried by phonons that are faster than 2.5 km/s, and half by those that live longer than 1.5 ps. These medians follow whichever modes still carry the heat, so more scattering can raise them.", "By frequency, in steps of 50 cm⁻¹ from zero, the shares of the heat are 34, 39, 8, 6, 6 and 3%, with 4% above 300. By branch, counted from the lowest at each wavevector, the first 6 carry 32, 27, 16, 2, 2 and 2%, and the other 18 together 19%.", "These are the 8 modes with the largest shares of the heat on this mesh of 1,089 wavevectors, each with its number of equivalent wavevectors, its frequency, speed and lifetime, and their joint share: branch 2 at q = (1/11, 0, 0), ×6, 19 cm⁻¹, 3.3 km/s, 12 ps, 3.0%; branch 2 at q = (0, 1/11, 1/3), ×6, 26 cm⁻¹, 3.1 km/s, 10 ps, 2.4%; branch 1 at q = (1/11, 0, 0), ×6, 15 cm⁻¹, 3.0 km/s, 12 ps, 2.4%; branch 3 at q = (1/11, 0, 0), ×6, 25 cm⁻¹, 4.3 km/s, 5.0 ps, 2.1%; branch 3 at q = (0, 0, 1/3), ×2, 34 cm⁻¹, 4.1 km/s, 8.1 ps, 1.5%; branch 1 at q = (0, 1/11, 1/3), ×6, 22 cm⁻¹, 2.4 km/s, 9.8 ps, 1.3%; branch 1 at q = (1/11, 0, 1/3), ×6, 20 cm⁻¹, 2.0 km/s, 12 ps, 1.1%; branch 3 at q = (1/11, 0, 1/3), ×6, 41 cm⁻¹, 3.9 km/s, 2.6 ps, 0.9%. The modes nearest Γ also stand for the longer waves that the mesh misses, so their shares, and those of the lowest frequencies, depend on the mesh. The four-phonon rates are sampled at random, so the lifetime and share of a mode that is scattered mostly that way can be far off.", "It would be 33% higher without four-phonon scattering, the same with one isotope of each element, and 1% lower by relaxation times, which treat every collision as resisting the flow. Tunnelling between modes gives 28% of it, or 0.56 W/(m K), which is left out of the shares of the heat above. Our own correction for the longest sound waves, which phono3py's mesh samples poorly, gives 5% of the conductivity. In grains of 100 nm, whose walls scatter every phonon, it is 1.89 W/(m K), or 94% as much. That includes 0.56 W/(m K) of tunnelling, which was calculated again with the walls' scattering added to the modes' widths. Of the heat in those grains, tunnelling aside, half is carried below 70 cm⁻¹ and nine tenths below 224, and the lowest three branches carry 73%. With tunnelling, the conductivity within such a grain is 1.71 W/(m K) along a, 1.71 along b and 2.24 along c. Tunnelling isn't calculated again for the mean values without four-phonon scattering and with one isotope of each element, but is held at 0.56 W/(m K).", "By the fitted force constants, the lowest optical mode at Γ is 94 cm⁻¹, with 100% of its kinetic energy on F; and the lowest mode of the waves that double the cell, at q = (0, 1/2, 1), is 59 cm⁻¹, with 38% of its kinetic energy on F, 35% on Zr and 26% on Ni. A mode can be low because its atoms are heavy, so these shares needn't show which atom is held most loosely.", "At 600 K its phonons are strongly damped. Heat then also shifts their frequencies, which is left out, and can change the value by a third or more.", "A separate calculation of its harmonic spectrum, by frozen waves, found no imaginary mode at its own wavevectors."]}, "run_times": {"this_property": ["Drawing of randomly displaced supercells: 2 s on 4 vCPUs (AMD EPYC).", "r²SCAN+U single point, 88 runs (spin-polarised): from 10 s (48 atoms, 6 k-points) to 45 s (80 atoms, 4 k-points) on 16 vCPUs, summing to 35 min.", "PBEsol+U single point (16 atoms, 48 k-points, spin-polarised): 15 s on 4 vCPUs (AMD EPYC).", "PBEsol+U single point (16 atoms, 168 k-points, spin-polarised): 20 s on 16 vCPUs (AMD EPYC).", "PBEsol+U relaxation (16 atoms, 48 k-points, spin-polarised, 10 steps): 23 s on 16 vCPUs (AMD EPYC).", "PBEsol+U single point with band energies, 2 runs (16 atoms, 168 k-points, spin-polarised): 26 s (bands at 91 k-points) and 33 s (bands at 156 k-points) on 16 vCPUs (AMD EPYC).", "PBEsol+U DFPT permittivity and Born charges with their ground state (16 atoms, 32 k-points, further k-points of its own for the field's response, spin-polarised): 40 s on 16 vCPUs (AMD EPYC).", "phono3py and FourPhonon, phonon Boltzmann transport with three-phonon scattering and randomly sampled four-phonon processes, after a fit of force constants to given forces (8 atoms, 1,089 three-phonon q-points): 3.0 min on 16 vCPUs (AMD EPYC).", "Together these used 11 vCPU-hours."]}}